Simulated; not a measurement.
{"formula": "Ti2Pd5Pt", "space_group": "Pbam", "property": "plasma frequency and Fermi velocity", "method": {"name": "r²SCAN", "program": "The DFT code and BoltzTraP2 26.3.1", "known_error": "In our tests on 28 metals, its plasma frequencies missed the measured ones by 13% in the median and were mostly too high, most of all in the magnets Fe and FeSn, at 1.7 and 2.6 times the measured."}, "notes": ["BoltzTraP2 interpolated the bands from 392 irreducible k-points. The sums over the Fermi surface are at 300 K, without spin–orbit coupling. The plasma frequency is Drude's, unscreened. All electrons are taken to have one mean free path λ, which isn't calculated. Correlations that make electrons heavier are left out."], "values": {"plasma_frequency_eV": 2.5, "rms_fermi_velocity_1e5_m_per_s": 3.52, "resistivity_times_mean_free_path_1e-16_ohm_m2": 34.0, "lowest_plasma_frequency_eV": 2.42, "highest_plasma_frequency_eV": 2.62, "resistivity_times_mean_free_path_along_best_axis_1e-16_ohm_m2": 32.3, "resistivity_times_mean_free_path_along_worst_axis_1e-16_ohm_m2": 36.7}, "structure": {"cell": {"a": 5.521, "b": 11.043, "c": 3.885}, "sites": [["Ti", "4g", 0.2436, 0.3764, 0], ["Pd", "2b", 0, 0, 0.5], ["Pd", "4g", 0.2458, 0.1261, 0], ["Pd", "4h", 0.0049, 0.75, 0.5], ["Pt", "2d", 0, 0.5, 0.5]], "relaxed_in": "r²SCAN", "starting_structure": "a calculated one from the Alexandria database"}, "ground_state": {"method": "r²SCAN", "program": "dft", "energy_above_hull_meV_per_atom": 11, "magnetic_order": "none"}, "notes_on_the_results": {"notes": ["The plasma frequency is 2.62 eV along c, 2.46 along a and 2.42 along b, with a root mean square of 2.50. On their own k-mesh, these sums have 0.29 states per eV and atom at the Fermi level.", "The resistivity times λ is 32.3 × 10⁻¹⁶ Ω m² along c, 33.4 along a and 36.7 along b, with a harmonic mean of 34.0."]}, "run_times": {"this_property": ["r²SCAN single point with band energies, 5 runs (16 atoms, 180 k-points): from 18 s (bands at 64 k-points) to 58 s (bands at 320 k-points) on 16 vCPUs, summing to 3.0 min.", "BoltzTraP2, band interpolation and Boltzmann transport, 3 runs (16 atoms, 10 bands): from 7 s (64 irreducible k-points) to 8 s (392 irreducible k-points) on 4 vCPUs (Intel Xeon), summing to 22 s.", "Together these used 50 vCPU-minutes."]}}